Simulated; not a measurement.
{"formula": "ScCoSb", "space_group": "F-43m", "property": "optical response and colour of a metal", "method": {"name": "r²SCAN", "program": "dft", "known_error": "In our tests on 21 metals, its reflectance near 633 nm missed the measured one by 4 percentage points in the median, but by 19 to 28 in copper, TiN and AuAl₂, and in an earlier test by 38 in VN."}, "notes": ["The spectrum is that of independent particles, without local fields or spin–orbit coupling. The free electrons' damping isn't calculated, but taken as 0.1 eV. The transitions between bands are smeared by 0.1 eV, and their lifetimes, which would smooth peaks and dips, are left out.", "A reflectance is a flat surface's at normal incidence, and the colour is that of its mirror reflection in daylight. They and ε are means over polarisations. The film is free-standing and has that mean ε, and the sunlight is AM1.5G. The sphere is far smaller than the wavelength, and a value for a range is a mean over photon energy.", "These are the figures of the magnetic order that is given, and can change much with that order. The plasma energy and colour can be far off if the moments are false. Its magnetic order, with its orbitals, has less symmetry than the structure, and so adds to any difference between polarisations. Domains, or warmth, would average that part out.", "The lowest plasmon is taken as the first energy at which ε₁ rises through zero with an ε₂ under 2, or under 5 if that zero is sharp. The strongest peak of energy loss can lie far higher. Over 8 eV ε₁ often grazes zero, so the plasmon can be many eV wide, and another zero could have counted. Its energy hasn't been tested against measurement.", "The remaining notes are on the crystal's structure and ground state.", "r²SCAN puts the magnetic metals Cr, Fe and Co too low in energy beside many of their compounds, so one that has been made can seem unstable, most of all where that element is among its competing phases.", "r²SCAN can give a metal moments that are too large, or that the real one lacks, and can choose the wrong order."], "caution": "The crystal's structure or ground state is in some doubt; see the notes after the results.", "values": {"unscreened_plasma_energy_of_free_electrons_eV": 3.01, "polarisation_of_plasmon_and_onset": "in the direction in which the crystal conducts best", "lowest_plasmon_eV": 15.56, "interband_onset_eV": null, "reflectance_percent": {"450 nm": 42, "550 nm": 39, "633 nm": 40, "650 nm": 39}, "permittivity_at_633_nm": {"ε1": 11, "ε2": 11}, "interband_ε2": {"0.5 eV": 43, "0.75 eV": 14, "1 eV": 7.3, "1.25 eV": 8.8, "1.5 eV": 4.6, "2 eV": 12, "3 eV": 15, "5 eV": 9.8}, "colour_CIELAB": {"L*": 69, "a*": 2, "b*": -3, "C*": 3}, "sunlight_absorbed_by_an_opaque_piece_percent": 58, "daylight_through_a_10_nm_film_percent": 35, "width_of_hyperbolic_range_eV": null, "absorption_of_a_small_sphere_in_water_um2_per_um3": {"400 to 700 nm": 10, "700 to 1350 nm": 9.1}, "mean_interband_ε2_from_800_to_2500_nm": 13}, "structure": {"cell": {"a": 6.1}, "sites": [["Sc", "4a", 0, 0, 0], ["Co", "4c", 0.25, 0.25, 0.25], ["Sb", "4b", 0.5, 0.5, 0.5]], "relaxed_in": "r²SCAN", "starting_structure": "a calculated one from the Open Quantum Materials Database"}, "ground_state": {"method": "r²SCAN", "program": "dft", "energy_above_hull_meV_per_atom": 129, "magnetic_order": "antiferromagnetic"}, "notes_on_the_results": {"notes": ["The free electrons' plasma energy is 3.01 eV (3.3 along c, 2.8 along a and 2.8 along b). The plasmon is given for light polarised in the direction in which the crystal conducts best. That polarisation's ε₁ first rises through zero at 0.95 eV, but with an ε₂ of 9.3 that is too damped to count as a plasmon. The lowest zero that is sharp, or has little loss, is the plasmon at 15.56 eV.", "Up to 8 eV, the mean ε₂ of the transitions between bands has local peaks of 15 at 3.0 eV and 13 at 4.4 eV. For light polarised in the direction in which the crystal conducts best, the ε₂ of the transitions between bands is already over 1 at 0.3 eV, the lowest energy that is looked at, so no onset is given. A clear window, in which it stays under 1 just above the plasmon, is looked for only where the plasmon lies under 5 eV.", "At 633 nm, depending on the polarisation, the reflectance runs from 37 to 41%, a contrast of 3 points by the unrounded values.", "Between 0.5 and 5 eV, a small sphere of it in water absorbs with its most prominent peak at 1.01 eV, where its cross-section for each volume is 14 μm² per μm³ and ε is −3.4 + 6.3i for the polarisation that absorbs most. By 5 eV that cross-section has risen further, to 46. The sphere's plasmon needs ε₁ near −3.5 and a small ε₂.", "From 1.18 eV to 1.48 eV, ε₁ is negative for one polarisation and positive for another, and that is the widest of several such stretches. But to count as hyperbolic it has to be larger in size than ε₂ in both, and no such range is 0.05 eV wide. Within that stretch it comes nearest at 1.40 eV, where ε is −2.9 + 8.5i along c and 6.2 + 4.4i along b.", "The order of its spins splits polarisations that the structure makes alike, so its contrast between polarisations and any hyperbolic range may owe something to that order, and aren't given as values.", "The remaining notes are on the crystal's structure and ground state.", "Another structure of this formula, one built by analogy with a form of ScCoP, in space group Pnma, lies 31 meV per atom below the crystal."]}, "run_times": {"this_property": ["r²SCAN single point with independent-particle optics (6 atoms, 2,048 k-points, 98 bands, k·p interpolation between the k-points, spin-polarised): 1.9 min on 16 vCPUs (AMD EPYC)."]}}